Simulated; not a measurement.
{"formula": "LaSc2Rh", "space_group": "P4/mmm", "property": "Bader charges", "method": {"name": "r²SCAN, with Bader's analysis of the density", "program": "our DFT code", "known_error": "In our tests on over 100 crystals, our DFT code's and VASP's mean charges of an element differed by 0.01 e in the median, and by about 0.3 e at most, in perchlorates, where our DFT code's match a calculation with all the electrons."}, "notes": ["A Bader charge is not an oxidation state: in a salt it's usually smaller, and in an alloy it also counts how the atoms share the space.", "Our own script averages the atoms' charges, and gives any maximum of the density on a bond between two like atoms of a non-metal or metalloid to those atoms.", "Electrons between the atoms, as in an electride, count as an atom's unless the density has a maximum there."], "structure": {"cell": {"a": 3.295, "c": 8.631}, "sites": [["La", "1a", 0, 0, 0], ["Sc", "2h", 0.5, 0.5, 0.3227], ["Rh", "1b", 0, 0, 0.5]], "relaxed_in": "r²SCAN", "starting_structure": "a calculated one from the Alexandria database"}, "values": {"mean_charges_e": {"La": -0.2, "Sc": 1.23, "Rh": -2.25}, "mean_basin_volumes_Å3": {"La": 34.8, "Sc": 14.6, "Rh": 29.7}}, "ground_state": {"method": "r²SCAN", "program": "our DFT code", "energy_above_hull_meV_per_atom": 74, "magnetic_order": "none"}, "run_times": {"this_property": ["Our DFT code, r²SCAN single point with Bader charges (4 atoms, 2,250 k-points): 39 s on 4 vCPUs (Intel Xeon)."]}}